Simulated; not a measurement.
{"film": "amorphous InGaZnO₄ of low density (4.75 g/cm³)", "defect": "two H in an oxygen vacancy", "method": "Plane-wave PAW DFT in VASP 6.6.1, with the potentials In_d, Ga_d_GW, Zn, O and H, at 450 eV, in a periodic amorphous cell of about 72 metal atoms, made self-consistent at the one k-point (¼, ¼, ¼). Each run begins with a rough one in PBEsol, which in a charged cell gives a BRMIX warning, as it starts from neutral atoms. Every run is a single point at a structure that r²SCAN relaxed in our DFT code, in a cell that a learned potential had quenched. A defect's structure is a minimum from a search about one site. It needn't be the lowest there, nor its charge the stable one. The cell has one defect for about 100 O, and a uniform background cancels any charge. Its O are matched to the perfect film's by the least movement, which also names any vacant site, and a distance from the defect is from the nearest of that site and its H. r²SCAN and LAK are meta-GGAs, and HSE06 is a screened hybrid. A shift is a core electron's binding energy, as XPS sees it, less its element's mean in the perfect cell. An initial-state shift has no hole, and is that of the depth of r²SCAN's 1s level, for the metals too. A shift with the hole comes from the cost in total energy of taking an electron from one atom's O 1s, In 3d, Ga 2p or Zn 2p shell and out of the cell, while the valence electrons relax, without spin, and the atoms and the other core electrons are held. That cost less the 1s level's depth is set against its mean over eight O, or two atoms of that metal, drawn at random from the perfect cell, and the difference is added to the initial-state shift. A defect's cell is aligned with the perfect one on the levels of the half of the atoms that lie furthest from the defect. The atoms described are any hydroxyl's O, the nearest metal to any H on metal and, where electrons are trapped, the nearby metal or pair of metals whose spheres gain most s electrons in r²SCAN. Beside an H, those must also match the metals that hold the electrons in our DFT code. If that leaves no O or no metal, the most changed one is added, which is that within 4 Å whose 1s level the defect moves most, up or down. In, Ga and Zn count as bonded to O within 2.65, 2.35 and 2.5 Å, and to H within 2.45, 2.2 and 2.25, and H to O within 1.3.", "film's_making": "The film is modelled by 8 cubic, periodic and stoichiometric cells of 168 atoms, with no surface and no hydrogen of their own. A learned potential cooled each from a melt, at 10 K/ps from 1,900 to 700 K, in a swollen box that it then released, which left it less dense, with wider voids. r²SCAN relaxed the cells to zero pressure, though a cube keeps a shear stress of about 1 GPa, and aged them: it put a vacancy (neutral, and +2) or a proton at each O, or a hydride beside each metal atom, relaxed, undid that and relaxed again, and kept any form that was over 0.04 eV lower with no O–O or metal–metal bond. A wider search can still find lower ones. A sputtered or ALD film isn't made so, and its structure may differ.", "known_errors": "An initial-state shift can have the wrong sign beside a defect: in our first 450 or so defects, r²SCAN's hole added 0.4 to 1.0 eV at a hydroxyl, and took 0.3 to 1.0 eV from a metal with trapped electrons, 0.2 ± 0.1 from a hydride's metal and 0.1 ± 0.2 from an O beside a vacancy. Beside a charged defect that was alone, with no free carriers, the shifts would be roughly 0.2 eV higher for each positive charge and lower for each negative one, which can be 100% of them, and that isn't added. The few drawn atoms leave the zero of the shifts with a hole unsure by about 0.04 eV, or 8% of a shift of 0.5 eV. In five defects' cells, a cutoff of 600 eV or four k-points moved r²SCAN's shifts by at most 0.01 eV, or 2% of their mean size. Between gases, such shifts were within about 5% of those of PySCF with all electrons, though each metal had only two or three gases. No larger cell was tried, and no second code has repeated a film.", "lab_check": "Against hydroxyls' measured O 1s shifts in eight crystalline hydroxides and oxyhydroxides, r²SCAN's were 14% (0.16 eV) off on average, mostly too small, which passes our bar of 25%. LAK's and HSE06's were 12% off. In amorphous InGaZnO₄, ZnGa₂O₄ and ZnAl₂O₄, seven separations of O 1s from a metal's line, less the same in that metal's own oxide, were 92% (0.23 eV) off in r²SCAN, which misses that bar, though the sources themselves scatter by 0.1 to 0.3 eV. The shifts of metal–metal bonds in GaSe and InSe had the right sign and were 33% too small, but are too few for a test. No shift at a vacancy or a hydride was checked.", "series": "XPS shifts: pairs of H in oxygen vacancies in amorphous InGaZnO₄ of low density (4.75 g/cm³)", "cell": {"name": "cell 4, site 97", "atoms_with_no_defect": "In24 Ga24 Zn24 O96", "side_Å": 13.71, "film's_density_g/cm³": 4.75}, "charge": "0", "hydrogen_is": "two H on metals", "metals_about_the_vacant_site_in_the_perfect_film": "In2Zn", "atoms_within_4_Å_of_the_defect_or_described_below,_by_their_numbers_in_this_cell,_xyz_in_Å": "the vacant site: -0.58 -0.73 1.64; H 167: 0.00 0.00 0.00; H 168: -1.09 -1.76 1.62; In 18: 1.39 -0.21 0.97; Zn 55: -1.62 -2.58 3.11; In 13: -2.36 -1.76 0.29; Zn 71: 0.57 -0.74 3.85; O 131: 0.31 -2.61 3.62; O 76: -3.65 -1.64 2.13; O 89: 1.33 0.66 2.91; O 74: -1.10 -3.14 -0.80; O 151: -1.99 -4.39 2.50; O 127: 1.99 -2.29 1.13; O 94: -2.92 -0.26 -0.88; In 5: -1.21 -4.75 0.50; O 129: -0.57 -1.05 -2.98; O 115: 3.16 0.67 0.52; O 145: -2.41 -1.66 4.67; Zn 50: 1.61 -3.63 2.52; O 91: -3.83 -3.31 0.03; O 142: 2.51 -0.49 -2.46; Ga 31: -0.17 -2.74 -2.34; Ga 42: -3.95 -0.98 3.82; Zn 63: -2.51 -0.42 -2.72; O 147: 0.57 -5.16 1.74; In 14: 1.05 0.26 -3.65; Ga 27: -4.83 -2.98 1.51", "atoms": [{"line": "O 1s of atom 76", "is": "the most changed O within 4 Å", "neighbours_(and_how_many_O_each_metal_has)": "Ga at 1.84 Å (4 O), Ga at 1.89 Å (4 O), In at 2.25 Å (4 O), Zn at 2.44 Å (4 O)", "from_the_defect_Å": 2.61, "in_the_perfect_film": "Ga at 1.88 Å (4 O), Ga at 1.94 Å (4 O), In at 2.21 Å (5 O), Zn at 2.23 Å (4 O)", "moved_from_there_Å": 0.34, "initial-state_shift_in_r²SCAN_eV": -0.01, "of_which_the_change_from_the_perfect_film_eV": -0.66, "shift_with_the_hole_eV": {"r²SCAN": 0.03, "LAK": 0.05, "HSE06": 0.02}}, {"line": "In 3d of atom 18", "is": "the nearest metal to an H on metal", "neighbours": "O at 2.03, 2.12 and 2.17 Å; H at 1.71 Å; nearest metal Zn at 3.03 Å", "from_the_defect_Å": 1.71, "in_the_perfect_film": "O at 2.02, 2.07, 2.08 and 2.10 Å; nearest metal Zn at 2.78 Å", "moved_from_there_Å": 0.31, "initial-state_shift_in_r²SCAN_eV": 0.29, "of_which_the_change_from_the_perfect_film_eV": -0.03, "shift_with_the_hole_eV": {"r²SCAN": 0.24, "LAK": 0.24, "HSE06": 0.23}}, {"line": "Zn 2p of atom 55", "is": "the nearest metal to an H on metal", "neighbours": "O at 1.94, 1.98, 1.99 and 2.44 Å; H at 1.78 Å; nearest metal Ga at 2.92 Å", "from_the_defect_Å": 1.78, "in_the_perfect_film": "O at 1.91, 1.94, 1.97 and 2.23 Å; nearest metal Zn at 2.77 Å", "moved_from_there_Å": 0.32, "initial-state_shift_in_r²SCAN_eV": 0.6, "of_which_the_change_from_the_perfect_film_eV": -0.04, "shift_with_the_hole_eV": {"r²SCAN": 0.4, "LAK": 0.46, "HSE06": 0.4}}], "other_atoms_within_4_Å": {"columns": "the atom (and its neighbours), its distance from the defect in Å, its initial-state shift in r²SCAN, and the change in that from the perfect film, in eV", "rows": ["In 13 (4 O and 1 H, was 5 O) 1.84 0.10 0.00", "Zn 71 (3 O, was 4 O) 2.50 0.71 0.61", "O 131 (Zn4) 2.58 0.26 0.36", "O 89 (InGaZn) 2.68 0.32 0.60", "O 74 (In2Ga) 2.79 0.40 -0.06", "O 151 (InGaZn2) 2.91 0.47 0.06", "O 127 (InGaZn) 3.04 0.34 -0.05", "O 94 (InZn2) 3.06 -0.38 0.06", "In 5 (5 O, was 6 O) 3.20 0.56 0.07", "O 129 (InGaZn) 3.21 0.15 0.00", "O 115 (In3) 3.27 -0.17 -0.40", "O 145 (Ga2Zn) 3.32 0.43 -0.10", "Zn 50 (4 O) 3.40 0.23 0.15", "O 91 (InGaZn, was In2GaZn) 3.53 -0.06 -0.09", "O 142 (In2Zn) 3.55 -0.24 0.04", "Ga 31 (4 O) 3.61 0.33 -0.06", "Ga 42 (4 O) 3.69 0.16 -0.27", "Zn 63 (4 O) 3.72 -0.28 -0.01", "O 147 (InZn3) 3.79 0.64 0.17", "In 14 (5 O) 3.81 -0.04 0.05", "Ga 27 (4 O) 3.93 0.00 -0.28"]}, "initial-state_shifts_in_r²SCAN_of_the_cell's_95_O": {"mean_change_from_the_perfect_film_of_the_13_within_4_Å_eV": 0.0, "greatest_eV": {"here": 0.98, "at_the_same_sites_in_the_perfect_film": 0.94}, "number_over_+0.8_eV": {"here": 2, "at_the_same_sites_in_the_perfect_film": 2}}, "mean_seconds_for_one_hole_on_16_vCPUs,_with_the_last_two_starting_from_r²SCAN's_orbitals": {"the start in PBEsol": 348, "r²SCAN": 590, "LAK": 752, "HSE06": 2760}, "run_times": ["r²SCAN ground state, with core levels and field gradients, in VASP, 2 runs (168 to 169 atoms): 566 to 728 s each on 16 vCPUs (AMD EPYC, Intel Xeon).", "single points with a core hole in r²SCAN, then LAK, then HSE06, in VASP, 3 runs (169 atoms): 3,473 to 5,086 s each on 16 vCPUs (Intel Xeon).", "LAK ground state, with core levels and field gradients, in VASP (169 atoms): 1,290 s on 16 vCPUs (AMD EPYC).", "HSE06 ground state, with core levels and field gradients, in VASP (169 atoms): 3,471 s on 16 vCPUs (Intel Xeon)."]}